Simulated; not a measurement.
{"formula": "Hg2Co2O2(SO4)2·H2O", "space_group": "Pbcm", "property": "altermagnetism and spin splitting", "method": {"name": "r²SCAN+U (U = 2.3 eV on Co)", "program": "dft", "known_error": "Its classing of a given order agreed with a second analysis for all 137 antiferromagnets in our tests, so it is as sure as the calculated order and structure."}, "notes": ["The values leave out spin–orbit coupling.", "The remaining notes are on the crystal's structure and ground state.", "In our tests on oxides, the gap in r²SCAN with a U missed measured ones by 0.5 eV on average, and was about as often too wide as too narrow.", "r²SCAN+U can choose the wrong magnetic order, or give one to a crystal that really has none."], "values": {"is_altermagnet": false, "largest_spin_moment_within_a_sphere_μB": 2.62, "best_other_order_less_best_altermagnet_meV_per_magnetic_atom": -0.6}, "structure": {"cell": {"a": 6.106, "b": 11.285, "c": 13.042}, "sites": [["Hg", "4d", 0.0267, 0.1726, 0.25], ["Hg", "4d", 0.2959, 0.9221, 0.25], ["Co", "8e", 0.4775, 0.6694, 0.1257], ["H", "8e", 0.1922, 0.6914, 0.5296], ["S", "8e", 0.2325, 0.0884, 0.578], ["O", "4c", 0.7046, 0.25, 0], ["O", "4d", 0.2827, 0.7378, 0.25], ["O", "4d", 0.3357, 0.1034, 0.25], ["O", "8e", 0.0077, 0.13, 0.5964], ["O", "8e", 0.253, 0.5336, 0.1192], ["O", "8e", 0.2871, 0.0914, 0.0323], ["O", "8e", 0.3871, 0.1649, 0.6364]], "relaxed_in": "r²SCAN+U (U = 2.3 eV on Co)", "starting_structure": "a measured one from the Crystallography Open Database"}, "ground_state": {"method": "r²SCAN+U", "program": "dft", "energy_above_hull_meV_per_atom": 0, "magnetic_order": "antiferromagnetic"}, "notes_on_the_results": {"notes": ["In the calculated order, spins are opposed in all of the Co–Co pairs at 3.24 Å and in all at 3.75 Å. The real crystal's pattern can be another.", "It isn't an altermagnet, since a translation takes one spin's atoms to the other's, which makes the two spins' bands the same at every k-point. Of the orders that were searched, the best altermagnet lies 0.6 meV per Co higher. That compares the best order of each sort on the structure and k-points of the search's rougher runs, and so leaves out what each gains by relaxing."]}}